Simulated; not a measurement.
{"formula": "Zn5GaAl2", "space_group": "Pbam", "property": "plasma frequency and Fermi velocity", "method": {"name": "r²SCAN", "program": "The DFT code and BoltzTraP2 26.3.1", "known_error": "In our tests on 28 metals, its plasma frequencies missed the measured ones by 13% in the median and were mostly too high, most of all in the magnets Fe and FeSn, at 1.7 and 2.6 times the measured."}, "notes": ["BoltzTraP2 interpolated the bands from 14190 irreducible k-points. The sums over the Fermi surface are at 300 K, without spin–orbit coupling. The plasma frequency is Drude's, unscreened. All electrons are taken to have one mean free path λ, which isn't calculated. Correlations that make electrons heavier are left out."], "structure": {"cell": {"a": 5.597, "b": 11.083, "c": 3.914}, "sites": [["Zn", "2a", 0, 0, 0], ["Zn", "4g", 0.0003, 0.2466, 0], ["Zn", "4h", 0.2464, 0.1268, 0.5], ["Ga", "2c", 0, 0.5, 0], ["Al", "4h", 0.2493, 0.8742, 0.5]], "relaxed_in": "r²SCAN", "starting_structure": "a calculated one from the Alexandria database"}, "values": {"plasma_frequency_eV": 10.66, "rms_fermi_velocity_1e5_m_per_s": 15.3, "resistivity_times_mean_free_path_1e-16_ohm_m2": 6.86, "lowest_plasma_frequency_eV": 10.11, "highest_plasma_frequency_eV": 11.26, "resistivity_times_mean_free_path_along_best_axis_1e-16_ohm_m2": 6.14, "resistivity_times_mean_free_path_along_worst_axis_1e-16_ohm_m2": 7.58}, "ground_state": {"method": "r²SCAN", "program": "dft", "energy_above_hull_meV_per_atom": 52, "magnetic_order": "none"}, "notes_on_the_results": {"notes": ["The plasma frequency is 11.26 eV along c, 10.56 along a and 10.11 along b, with a root mean square of 10.66. On their own k-mesh, these sums have 0.28 states per eV and atom at the Fermi level.", "The resistivity times λ is 6.14 × 10⁻¹⁶ Ω m² along c, 7.01 along a and 7.58 along b, with a harmonic mean of 6.86."]}, "run_times": {"this_property": ["r²SCAN single point with band energies, 48 runs (16 atoms, 180 k-points): from 11 s (bands at 64 k-points) to 38 s (bands at 645 k-points) on 16 vCPUs, summing to 22 min.", "BoltzTraP2, band interpolation and Boltzmann transport, 5 runs (16 atoms): from 20 s (16 bands, 378 irreducible k-points) to 54 s (16 bands, 2,608 irreducible k-points) on 4 vCPUs (AMD EPYC), summing to 2.5 min.", "BoltzTraP2, band interpolation and Boltzmann transport, 2 runs (16 atoms, 16 bands): 2.8 min (6,936 irreducible k-points) and 15 min (14,190 irreducible k-points) on 32 vCPUs (Intel Xeon).", "Together these used 15 vCPU-hours."]}}